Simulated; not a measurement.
{"formula": "LaGeSi", "space_group": "Immm", "property": "optical response and colour of a metal", "method": {"name": "r²SCAN", "program": "dft", "known_error": "In our tests on 21 metals, its reflectance near 633 nm missed the measured one by 4 percentage points in the median, but by 19 to 28 in copper, TiN and AuAl₂, and in an earlier test by 38 in VN."}, "notes": ["The spectrum is that of independent particles, without local fields or spin–orbit coupling. The free electrons' damping isn't calculated, but taken as 0.1 eV. The transitions between bands are smeared by 0.1 eV, and their lifetimes, which would smooth peaks and dips, are left out.", "A reflectance is a flat surface's at normal incidence, and the colour is that of its mirror reflection in daylight. They and ε are means over polarisations. The film is free-standing and has that mean ε, and the sunlight is AM1.5G. The sphere is far smaller than the wavelength, and a value for a range is a mean over photon energy.", "r²SCAN misplaces the f levels of La, so the transitions from or to them are unreliable.", "The lowest plasmon is taken as the first energy at which ε₁ rises through zero with an ε₂ under 2, or under 5 if that zero is sharp. The strongest peak of energy loss can lie far higher. Over 8 eV ε₁ often grazes zero, so the plasmon can be many eV wide, and another zero could have counted. Its energy hasn't been tested against measurement."], "caution": "The crystal's structure or ground state is in some doubt; see the notes after the results.", "structure": {"cell": {"a": 4.019, "b": 7.911, "c": 8.726}, "sites": [["La", "4i", 0, 0, 0.2503], ["Ge", "4g", 0, 0.3216, 0], ["Si", "4h", 0, 0.3507, 0.5]], "relaxed_in": "r²SCAN", "starting_structure": "a calculated one from the Alexandria database"}, "values": {"unscreened_plasma_energy_of_free_electrons_eV": 4.78, "least_unscreened_plasma_energy_over_polarisations_eV": 3.32, "polarisation_of_plasmon_and_onset": "along b", "lowest_plasmon_eV": 13.75, "interband_onset_eV": null, "reflectance_percent": {"450 nm": 52, "550 nm": 50, "633 nm": 55, "650 nm": 56}, "permittivity_at_633_nm": {"ε1": -4.2, "ε2": 18}, "interband_ε2": {"0.5 eV": 66, "0.75 eV": 42, "1 eV": 25, "1.25 eV": 25, "1.5 eV": 26, "2 eV": 17, "3 eV": 12, "5 eV": 7.9}, "plasmonic_quality_−ε1/ε2_at_633_nm": 0.24, "colour_CIELAB": {"L*": 77, "a*": 2, "b*": 0, "C*": 2}, "sunlight_absorbed_by_an_opaque_piece_percent": 41, "daylight_through_a_10_nm_film_percent": 27, "width_of_hyperbolic_range_eV": 0.0, "absorption_of_a_small_sphere_in_water_um2_per_um3": {"400 to 700 nm": 16, "700 to 1350 nm": 5.6}, "mean_interband_ε2_from_800_to_2500_nm": 34}, "ground_state": {"method": "r²SCAN", "program": "dft", "energy_above_hull_meV_per_atom": 53, "magnetic_order": "none"}, "notes_on_the_results": {"notes": ["The free electrons' plasma energy is 4.78 eV (4.7 along a, 6.0 along b and 3.3 along c). The plasmon is given for light polarised along b, where the crystal conducts best. With the transitions between bands, the lowest plasmon lies at 13.75 eV, where that polarisation's ε₁ rises through zero and ε₂, with the free electrons' part, is 0.30.", "For light polarised along b, the ε₂ of the transitions between bands is already over 1 at 0.3 eV, the lowest energy that is looked at, so no onset is given. A clear window, in which it stays under 1 just above the plasmon, is looked for only where the plasmon lies under 5 eV.", "At 633 nm, by axis, ε is −5.5 + 16i along a, −8.4 + 26i along b and 1.2 + 11i along c. Depending on the polarisation, it reflects 58% along a, 64% along b and 42% along c, a contrast of 22 points.", "The absorption of a small sphere of it in water has no strong, clear peak between 0.5 and 5 eV, but rises to 66 μm² per μm³ by 5 eV. The sphere's plasmon needs ε₁ near −3.5 and a small ε₂.", "From 1.81 eV to 4.42 eV, ε₁ is negative for one polarisation and positive for another, and that is the widest of several such stretches. But to count as hyperbolic it has to be larger in size than ε₂ in both, and no such range is 0.05 eV wide. Within that stretch it comes nearest at 2.44 eV, where ε is 0.85 + 16i along a, −11 + 18i along b and 5.2 + 11i along c.", "The remaining notes are on the crystal's structure and ground state.", "Another structure of this formula, one from OQMD in space group Imma, lies 36 meV per atom below the crystal."]}, "run_times": {"this_property": ["r²SCAN single point with independent-particle optics (6 atoms, 432 k-points, 216-point k-mesh for the optics, 94 bands, k·p interpolation between the k-points): 93 s on 4 vCPUs (Intel Xeon)."]}}